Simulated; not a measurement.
{"material": "amorphous SiO₂/largely crystalline HfO₂ with an oxide layer of 50% Al and 50% Be, at 3.6×10¹⁴ cations/cm²", "family": "thinner and thicker dipole layers between amorphous silica and largely crystalline hafnia", "design": {"dopant": "Be", "codopant": "Al", "share": 50, "cations": 4}, "added_cations_1e14_per_cm2": {"Al": 1.81, "Be": 1.81}, "method": "Learned potentials made this structure. NEP89 quenched the two films, and PET-MAD relaxed them, and then, with every mass set to 25 u, melted the middle of the stack at 5000 K, held it at 3200 K for 4.5 ps, cooled it to 1400 K in 9 ps and then to 100 K, and relaxed it. r²SCAN at 500 eV (PAW, Γ point, dipole correction) then relaxed it for up to 12 steps, towards 0.12 eV/Å. Atoms tagged 0 stayed where the potentials put them, and those tagged 2 moved as one body. The undoped stacks' and crystalline oxides' values were calculated beforehand in the DFT code, with the same PAW files. A threshold shift is the vacuum step of a blank, which is the same stack with a layer of HfO₂, less this stack's. The blank's layer has as many cations as this one. What HSE06 adds to the blank is taken from a blank with eight. No cell was tested for whether bonds still join the silica to the hafnia.", "check_against_measurements": "At this dose the method failed its check. With La, Al and Y, mean shifts from the blank were 0.165 V off, where predicting no shift gives 0.166, though the three came out in the measured order. From the stack with no layer, which wasn't the check's zero, they were 0.05 V off. The measured values were interpolated or scaled from other doses, and the other elements and quantities are unchecked at this one. Measured with Al alone, in other stacks: +40 mV for each 10¹⁴/cm² (Suarez-Segovia et al., IEEE Electron Device Letters), and +0.12 V for 0.56 nm of its oxide (Zheng et al., IEEE Transactions on Electron Devices, 2022). No measured shift was compared for Be.", "limits": "There is no silicon channel, gate metal or fixed charge, and the layer was put at the interface by hand. The potentials have no explicit long-range electrostatics. PET-MAD's energies favour large dipoles more than r²SCAN's do, so it probably exaggerates differences between layers. The slab's free faces can set its gap. The melt's height is fixed by an assumed volume for each oxide, which the added thickness mostly repeats.", "note": "This is one small glass. Its step scatters from glass to glass by 0.6 to 1.2 V, depending on the layer, so only the mean of many is a prediction. A state's shares are as the DFT code divides it among the atoms, and another division would give other shares.", "zero_of_the_shifts": "The blank only adds HfO₂ to HfO₂, which should shift nothing, yet its vacuum step lies 0.21 ± 0.05 V from that of the stack with no layer, for an unknown cause. So the zero of these shifts is unsure by about that much, and those from the blank were mostly more negative than the measured ones.", "threshold_shift_of_all_cells_V": {"mean": 0.135, "standard_error": 0.071, "cells": 126, "mean_from_the_stack_with_no_layer": 0.341}, "r2SCAN": {"vacuum_step_hafnia_less_silica_eV": -1.98, "slab_gap_eV": 3.911, "highest_filled_state_shares": {"O": 0.95, "Si": 0.0, "Hf": 0.04, "Be": 0.0, "Al": 0.01}, "lowest_empty_state_shares": {"O": 0.4, "Si": 0.0, "Hf": 0.59, "Be": 0.0, "Al": 0.0}, "threshold_shift_V": 0.06, "largest_force_left_eV_per_angstrom": 0.073, "dopants": {"Al": {"effective_coordination_number": 4.83, "oxygen_bond_angstrom": 1.858, "share_of_its_oxygens_on_Si": 0.11, "share_of_its_oxygens_on_Hf": 0.89}, "Be": {"effective_coordination_number": 3.33, "oxygen_bond_angstrom": 1.597, "share_of_its_oxygens_on_Si": 0.57, "share_of_its_oxygens_on_Hf": 0.71}}, "Si_O_Si_bridges": 41, "oxygens_on_one_Si": 14, "O_O_bonds": 0}, "structure_from_the_learned_potentials": {"cell_angstrom": [10.5, 10.5, 27.0], "elements": "O O O O O O O O Si O Si O O O Si O Si O O Si O Si O O Si Si Si O O O Si O O O Si O Si O O O Si O O O O O O O O Si Si Si Si O Si O O O O Si O O Si O Si O Si O O O Si Si Hf O O Hf Hf O O O O Hf O O O O O Hf O Hf O O O O Hf O O Hf O Hf O Hf O O O O O O Hf O O O O Hf Hf Hf O Hf O O Hf O O O Hf O Hf O O O Hf Hf O O Hf O Hf O O O Hf O Hf O O O Be Al Al Be O O O", "tags": "001010101101101100101000000111100101010101101000101000101111001110101011212122221212212111121121211212122211222212112122112122122122112111121211111111111", "positions_angstrom": [[5.346, 7.885, 5.375], [6.791, 5.822, 5.776], [7.049, 8.523, 14.802], [0.037, 2.566, 6.591], [5.952, 4.162, 12.058], [3.437, 4.273, 8.01], [7.761, 3.51, 15.825], [1.665, 0.792, 5.623], [4.742, 7.345, 11.492], [5.719, 0.572, 9.855], [1.586, 2.216, 6.385], [7.372, 4.907, 9.897], [10.337, 6.968, 11.415], [2.336, 8.826, 7.122], [7.064, 10.355, 9.29], [1.623, 3.282, 9.754], [7.77, 0.373, 6.224], [4.191, 5.452, 5.752], [9.516, 9.854, 15.197], [1.474, 7.513, 7.598], [4.575, 8.803, 12.195], [8.383, 5.905, 6.045], [7.542, 0.557, 7.82], [5.347, 9.317, 7.572], [9.937, 8.491, 5.835], [5.214, 8.133, 8.686], [2.143, 9.734, 5.76], [2.029, 8.342, 11.623], [3.794, 7.924, 14.819], [6.208, 6.701, 11.431], [8.31, 0.791, 11.994], [5.153, 6.782, 7.771], [8.458, 3.424, 7.911], [3.256, 0.072, 10.793], [2.932, 2.97, 8.825], [4.286, 7.714, 9.931], [5.375, 6.476, 6.174], [8.299, 5.369, 12.358], [8.534, 5.994, 7.67], [3.821, 6.316, 12.346], [9.028, 3.075, 6.413], [2.58, 4.016, 14.257], [10.016, 4.851, 9.463], [8.937, 9.77, 5.925], [1.898, 5.696, 10.597], [9.098, 7.178, 5.299], [3.725, 9.862, 5.32], [1.899, 6.135, 6.818], [8.153, 0.268, 10.45], [8.52, 4.809, 8.781], [6.998, 5.282, 11.462], [2.922, 4.879, 6.579], [5.168, 9.394, 5.943], [10.449, 7.977, 7.29], [9.275, 4.03, 16.045], [0.84, 8.941, 5.056], [6.679, 8.737, 9.349], [0.163, 4.318, 11.881], [9.778, 1.409, 12.265], [3.093, 9.495, 12.012], [6.382, 10.398, 5.51], [2.355, 1.893, 7.772], [1.264, 7.21, 10.736], [4.086, 2.44, 9.761], [7.986, 9.858, 14.623], [8.192, 1.866, 5.716], [4.45, 1.142, 10.626], [2.261, 3.598, 5.788], [1.457, 7.632, 9.188], [8.988, 4.465, 5.561], [0.82, 4.515, 10.376], [5.908, 2.718, 12.779], [3.99, 2.405, 21.518], [1.885, 9.641, 16.003], [2.702, 4.158, 21.888], [5.652, 7.66, 15.904], [1.325, 4.157, 20.419], [0.203, 9.407, 20.122], [7.983, 5.9, 19.928], [7.977, 9.402, 19.927], [8.013, 10.09, 13.02], [3.987, 9.405, 21.519], [8.426, 7.785, 18.152], [5.456, 5.906, 20.121], [5.141, 7.655, 21.94], [5.712, 2.413, 17.13], [2.729, 9.405, 19.936], [5.967, 4.368, 16.446], [6.86, 0.63, 18.395], [0.431, 2.704, 13.128], [1.063, 1.792, 14.976], [7.947, 7.654, 21.88], [9.121, 0.327, 17.646], [4.417, 4.567, 17.777], [1.324, 7.658, 20.42], [4.22, 0.118, 15.222], [2.696, 0.655, 21.89], [2.724, 9.426, 17.822], [1.642, 7.671, 18.342], [3.993, 5.905, 21.516], [2.142, 2.147, 12.539], [6.576, 4.156, 20.414], [6.306, 9.119, 17.202], [10.388, 7.658, 21.944], [5.143, 4.156, 21.941], [2.699, 7.658, 21.892], [6.7, 6.207, 16.922], [1.912, 4.047, 18.098], [9.236, 9.405, 21.511], [2.733, 5.909, 19.935], [0.205, 2.407, 20.122], [5.452, 9.407, 20.124], [9.904, 2.723, 16.911], [9.238, 2.406, 21.512], [5.611, 0.424, 16.576], [3.312, 1.788, 14.109], [5.139, 0.656, 21.943], [3.73, 2.611, 18.076], [7.946, 0.658, 21.876], [10.386, 0.656, 21.94], [3.382, 5.97, 14.22], [7.202, 4.135, 18.29], [7.949, 4.158, 21.889], [7.264, 0.609, 15.444], [6.569, 0.657, 20.411], [7.979, 2.414, 19.928], [0.259, 0.407, 16.355], [0.208, 5.908, 20.127], [10.39, 4.154, 21.942], [1.337, 0.427, 18.209], [1.322, 0.657, 20.418], [9.237, 5.904, 21.514], [7.309, 2.013, 12.44], [2.709, 10.198, 13.418], [6.572, 7.657, 20.41], [4.086, 7.705, 17.453], [2.892, 6.134, 17.842], [5.098, 5.657, 15.093], [4.051, 0.536, 18.014], [2.731, 2.403, 19.937], [1.544, 3.778, 16.023], [5.453, 2.407, 20.123], [7.97, 2.195, 17.772], [9.412, 5.31, 16.993], [5.216, 2.798, 14.259], [4.762, 1.668, 12.163], [3.112, 9.448, 14.814], [7.973, 9.465, 18.076], [8.172, 6.086, 17.994], [9.701, 5.71, 11.977], [3.097, 2.473, 16.23], [10.297, 4.108, 14.785], [2.152, 5.765, 16.014]]}, "structure_after_r2SCAN": {"cell_angstrom": [10.5, 10.5, 27.0], "elements": "O O O O O O O O Si O Si O O O Si O Si O O Si O Si O O Si Si Si O O O Si O O O Si O Si O O O Si O O O O O O O O Si Si Si Si O Si O O O O Si O O Si O Si O Si O O O Si Si Hf O O Hf Hf O O O O Hf O O O O O Hf O Hf O O O O Hf O O Hf O Hf O Hf O O O O O O Hf O O O O Hf Hf Hf O Hf O O Hf O O O Hf O Hf O O O Hf Hf O O Hf O Hf O O O Hf O Hf O O O Be Al Al Be O O O", "tags": "001010101101101100101000000111100101010101101000101000101111001110101011212122221212212111121121211212122211222212112122112122122122112111121211111111111", "positions_angstrom": [[5.346, 7.885, 5.375], [6.791, 5.822, 5.776], [7.574, 8.228, 14.543], [0.037, 2.566, 6.591], [6.122, 4.027, 12.04], [3.437, 4.273, 8.01], [8.244, 3.34, 15.655], [1.665, 0.792, 5.623], [4.796, 7.251, 11.436], [5.859, 0.654, 9.885], [1.586, 2.216, 6.385], [7.388, 4.886, 9.9], [10.423, 6.92, 11.475], [2.336, 8.826, 7.122], [7.122, 10.34, 9.266], [1.617, 3.246, 9.747], [7.77, 0.373, 6.224], [4.191, 5.452, 5.752], [10.022, 9.527, 14.916], [1.474, 7.513, 7.598], [4.681, 8.718, 12.122], [8.383, 5.905, 6.045], [7.542, 0.557, 7.82], [5.347, 9.317, 7.572], [9.937, 8.491, 5.835], [5.214, 8.133, 8.686], [2.143, 9.734, 5.76], [2.108, 8.312, 11.577], [4.199, 7.749, 14.646], [6.267, 6.621, 11.459], [8.575, 0.663, 11.836], [5.153, 6.782, 7.771], [8.458, 3.424, 7.911], [3.398, 0.026, 10.737], [2.932, 2.97, 8.825], [4.298, 7.642, 9.908], [5.375, 6.476, 6.174], [8.385, 5.318, 12.373], [8.534, 5.994, 7.67], [3.841, 6.214, 12.226], [9.028, 3.075, 6.413], [2.927, 3.782, 14.191], [10.008, 4.843, 9.482], [8.937, 9.77, 5.925], [1.925, 5.668, 10.51], [9.098, 7.178, 5.299], [3.725, 9.862, 5.32], [1.899, 6.135, 6.818], [8.337, 0.199, 10.3], [8.52, 4.809, 8.781], [7.088, 5.226, 11.472], [2.922, 4.879, 6.579], [5.168, 9.394, 5.943], [10.449, 7.977, 7.29], [9.677, 4.034, 15.954], [0.84, 8.941, 5.056], [6.658, 8.744, 9.37], [0.265, 4.268, 11.886], [9.989, 1.389, 12.126], [3.212, 9.426, 11.924], [6.382, 10.398, 5.51], [2.355, 1.893, 7.772], [1.31, 7.18, 10.721], [4.094, 2.442, 9.77], [8.487, 9.573, 14.353], [8.192, 1.866, 5.716], [4.539, 1.155, 10.605], [2.261, 3.598, 5.788], [1.448, 7.646, 9.186], [8.988, 4.465, 5.561], [0.832, 4.496, 10.35], [6.168, 2.576, 12.727], [4.64, 2.198, 21.348], [2.377, 9.336, 15.856], [3.351, 3.951, 21.718], [6.099, 7.434, 15.616], [1.974, 3.95, 20.248], [0.852, 9.201, 19.951], [8.632, 5.694, 19.757], [8.626, 9.195, 19.756], [8.462, 9.858, 12.761], [4.637, 9.198, 21.348], [8.088, 7.506, 18.202], [6.105, 5.699, 19.95], [5.791, 7.448, 21.769], [6.261, 2.23, 16.949], [3.378, 9.199, 19.765], [6.327, 4.089, 15.971], [7.364, 0.429, 18.193], [0.654, 2.612, 13.063], [1.351, 1.595, 14.918], [8.596, 7.447, 21.709], [9.576, 0.033, 17.365], [4.918, 4.341, 17.437], [1.974, 7.451, 20.249], [4.624, -0.032, 14.97], [3.346, 0.449, 21.719], [3.314, 9.225, 17.647], [2.235, 7.482, 18.184], [4.642, 5.698, 21.346], [2.326, 2.019, 12.446], [7.226, 3.95, 20.243], [6.697, 9.026, 16.798], [11.037, 7.451, 21.773], [5.793, 3.949, 21.77], [3.348, 7.451, 21.721], [7.118, 5.882, 16.458], [2.445, 3.85, 18.017], [9.885, 9.198, 21.34], [3.382, 5.702, 19.764], [0.855, 2.201, 19.952], [6.101, 9.201, 19.953], [10.334, 2.814, 16.929], [9.887, 2.2, 21.341], [6.108, 0.316, 16.198], [3.536, 1.63, 13.989], [5.788, 0.45, 21.772], [4.291, 2.383, 17.889], [8.595, 0.451, 21.705], [11.035, 0.45, 21.769], [3.616, 5.797, 14.119], [7.714, 3.989, 18.139], [8.598, 3.952, 21.718], [7.779, 0.37, 15.107], [7.218, 0.45, 20.24], [8.629, 2.208, 19.757], [0.738, 0.021, 16.145], [0.858, 5.702, 19.956], [11.04, 3.948, 21.771], [1.89, 0.183, 18.016], [1.972, 0.45, 20.247], [9.887, 5.698, 21.343], [7.488, 1.791, 12.322], [2.9, 10.097, 13.362], [7.221, 7.45, 20.239], [4.645, 7.453, 17.248], [3.45, 5.918, 17.683], [5.405, 5.445, 14.742], [4.614, 0.346, 17.758], [3.38, 2.196, 19.766], [1.918, 3.552, 16.013], [6.102, 2.201, 19.952], [8.462, 2.059, 17.61], [9.731, 5.381, 16.795], [5.664, 2.65, 14.283], [4.897, 1.636, 12.171], [3.537, 9.259, 14.644], [8.252, 9.287, 17.896], [8.354, 5.789, 17.828], [9.797, 5.658, 12.023], [3.474, 2.234, 16.116], [10.72, 4.014, 14.714], [2.525, 5.55, 15.942]]}, "run_times": ["melt and quench of 2 cells with the learned potential PET-MAD, 64 runs (153 atoms): 2,022 to 5,559 s each on 4 vCPUs (AMD EPYC, Intel Xeon).", "r²SCAN relaxation, 128 runs (153 atoms): 87 to 717 s each on 16 vCPUs (AMD EPYC, Intel Xeon).", "HSE06 single point, 4 runs (153 atoms): 352 to 826 s each on 16 vCPUs (AMD EPYC, Intel Xeon)."]}